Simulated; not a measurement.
{"formula": "YMg3Rh4", "space_group": "P4/mmm", "property": "optical response and colour of a metal", "method": {"name": "r²SCAN", "program": "dft", "known_error": "In our tests on 21 metals, its reflectance near 633 nm missed the measured one by 4 percentage points in the median, but by 19 to 28 in copper, TiN and AuAl₂, and in an earlier test by 38 in VN."}, "notes": ["The spectrum is that of independent particles, without local fields or spin–orbit coupling. The free electrons' damping isn't calculated, but taken as 0.1 eV. The transitions between bands are smeared by 0.1 eV, and their lifetimes, which would smooth peaks and dips, are left out.", "A reflectance is a flat surface's at normal incidence, and the colour is that of its mirror reflection in daylight. They and ε are means over polarisations. The film is free-standing and has that mean ε, and the sunlight is AM1.5G. The sphere is far smaller than the wavelength, and a value for a range is a mean over photon energy.", "The lowest plasmon is taken as the first energy at which ε₁ rises through zero with an ε₂ under 2, or under 5 if that zero is sharp. The strongest peak of energy loss can lie far higher. Over 8 eV ε₁ often grazes zero, so the plasmon can be many eV wide, and another zero could have counted. Its energy hasn't been tested against measurement."], "values": {"unscreened_plasma_energy_of_free_electrons_eV": 5.66, "polarisation_of_plasmon_and_onset": "none, as they are those of the mean ε", "lowest_plasmon_eV": 13.11, "interband_onset_eV": null, "reflectance_percent": {"450 nm": 51, "550 nm": 55, "633 nm": 54, "650 nm": 55}, "permittivity_at_633_nm": {"ε1": -3.4, "ε2": 15}, "interband_ε2": {"0.5 eV": 44, "0.75 eV": 44, "1 eV": 29, "1.25 eV": 16, "1.5 eV": 13, "2 eV": 15, "3 eV": 9.1, "5 eV": 6.7}, "plasmonic_quality_−ε1/ε2_at_633_nm": 0.22, "colour_CIELAB": {"L*": 79, "a*": -2, "b*": 3, "C*": 4}, "sunlight_absorbed_by_an_opaque_piece_percent": 37, "daylight_through_a_10_nm_film_percent": 29, "width_of_hyperbolic_range_eV": 0.0, "absorption_of_a_small_sphere_in_water_um2_per_um3": {"400 to 700 nm": 22, "700 to 1350 nm": 6.6}, "mean_interband_ε2_from_800_to_2500_nm": 29}, "structure": {"cell": {"a": 4.49, "c": 6.367}, "sites": [["Y", "1a", 0, 0, 0], ["Mg", "1b", 0, 0, 0.5], ["Mg", "1c", 0.5, 0.5, 0], ["Mg", "1d", 0.5, 0.5, 0.5], ["Rh", "4i", 0, 0.5, 0.2631]], "relaxed_in": "r²SCAN", "starting_structure": "a calculated one from the Alexandria database"}, "ground_state": {"method": "r²SCAN", "program": "dft", "energy_above_hull_meV_per_atom": 6, "magnetic_order": "none"}, "notes_on_the_results": {"notes": ["The free electrons' plasma energy is 5.66 eV (5.7 across c and 5.6 along c). The mean ε₁ first rises through zero at 3.73 eV, but with an ε₂ of 7.7 that is too damped to count as a plasmon. The lowest zero that is sharp, or has little loss, is the plasmon at 13.11 eV.", "The mean ε₂ of the transitions between bands is already over 1 at 0.3 eV, the lowest energy that is looked at, so no onset is given. A clear window, in which it stays under 1 just above the plasmon, is looked for only where the plasmon lies under 5 eV.", "The absorption of a small sphere of it in water has no strong, clear peak between 0.5 and 5 eV, but rises to 73 μm² per μm³ by 5 eV. The sphere's plasmon needs ε₁ near −3.5 and a small ε₂.", "From 3.92 eV to 4.41 eV, ε₁ is negative for one polarisation and positive for another, and that is the widest of several such stretches. But to count as hyperbolic it has to be larger in size than ε₂ in both, and no such range is 0.05 eV wide. Within that stretch it comes nearest at 4.04 eV, where ε is 0.11 + 7.6i across c and −1.3 + 8.9i along c."]}, "run_times": {"this_property": ["r²SCAN single point with independent-particle optics (8 atoms, 490 k-points, 64 empty bands): 11 min on 4 vCPUs (AMD EPYC)."]}}